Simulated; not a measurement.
{"formula": "LiPr2(CN2)2F3", "space_group": "C2/c", "property": "band gap under pressure", "method": {"name": "r²SCAN, from cells of slightly less and more volume with the shape and atoms relaxed, at 0 K", "program": "our DFT code", "known_error": "In our tests of r²SCAN on nine mostly stiff crystals without moments, the gap's dE/d ln V was on average 1.0 eV from the measured one and its dE/dP 7 meV per GPa, though a soft crystal's error per GPa can be many times that; none of those tests used our PAW files with 4f in the core."}, "notes": ["With 4f held in the core, the band edges are those of the other electrons, and the real crystal may have a 4f level between them.", "The remaining notes are on the crystal's structure and ground state.", "Pr is calculated as trivalent, with its 4f electrons held in the core, so their moment and levels are left out. Its PAW file is pslibrary's, regenerated with an added f projector that was set by agreement with VASP.", "Pr's filled 4f level can really lie above the anions' bands, and narrow the gap greatly.", "The gap in r²SCAN is usually too narrow, unless a real 4f level lies inside it."], "caution": "Some of these results are doubtful; see the notes after them.", "structure": {"cell": {"a": 11.631, "b": 6.591, "c": 8.531, "beta": 115.26}, "sites": [["Li", "4e", 0, 0.0947, 0.25], ["Pr", "8f", 0.2133, 0.4953, 0.3322], ["C", "8f", 0.0241, 0.2504, 0.9528], ["N", "8f", 0.086, 0.2017, 0.6331], ["N", "8f", 0.1364, 0.2997, 0.0362], ["F", "4e", 0, 0.3929, 0.25], ["F", "8f", 0.1862, 0.1227, 0.3654]], "relaxed_in": "r²SCAN", "starting_structure": "a calculated one from the Materials Project"}, "values": {"gap_slope_with_pressure_meV_per_GPa": 8.5, "gap_slope_with_log_volume_eV": -0.83, "least_direct_gap_slope_with_log_volume_eV": -1.95, "hydrostatic_bulk_modulus_GPa": 97.8}, "ground_state": {"method": "r²SCAN", "program": "our DFT code", "energy_above_hull_meV_per_atom": 0, "band_gap_eV": 4.14, "magnetic_order_without_4f_moments": "none"}, "notes_on_the_results": {"notes": ["With 2% less and more volume (steps of 0.02 in ln V), and the shape and atoms relaxed, the pressure changes by +2.06 and −1.85 GPa, which is a bulk modulus of 97.8 GPa. Each 1% of volume changes a by 0.27%, b by 0.45% and c by 0.43%, and the angles too.", "The r²SCAN gap changes by +18 meV when squeezed and by −15 meV when stretched, so dE/d ln V is −0.83 eV and dE/dP is 8.5 meV per GPa.", "The least direct gap changes by +39 meV when squeezed and by −39 meV when stretched, so its dE/d ln V is −1.95 eV and its dE/dP is 19.9 meV per GPa.", "A slope of under 1 eV in the volume is within the method's error, so even its sign is unsure."]}, "run_times": {"this_property": ["Our DFT code, r²SCAN relaxation in a fixed cell, 7 runs (24 atoms, 144 k-points): from 25 s (3 steps) to 37 s (6 steps) on 16 vCPUs (AMD EPYC), summing to 3.4 min.", "Our DFT code, r²SCAN single point with band energies, 3 runs (24 atoms, 30 k-points): from 9 s (bands at 48 k-points) to 10 s (bands at 52 k-points) on 16 vCPUs (AMD EPYC), summing to 29 s.", "Together these used 63 vCPU-minutes."]}}